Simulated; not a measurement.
{"formula": "Sc2ZrNi2", "space_group": "P4/mbm", "property": "electric field gradients and quadrupole couplings", "method": {"name": "r²SCAN", "program": "our DFT code", "known_error": "In our tests on 74 crystals, 83 quadrupole couplings of various elements lay typically 10% from the measured ones, and within 25% four times in five, though small ones can be far off."}, "notes": ["The gradients are for atoms at rest. Vzz is the tensor's principal value of largest size. A coupling is the size of eQVzz/h, for the isotope's tabulated quadrupole moment Q (Stone, IAEA, INDC(NDS)-0833, 2021).", "The gradient at Ni is less sure than the known error says. In our repeats of gradients over 0.3 × 10²¹ V/m² that passed our other checks, our DFT code's and VASP's sizes differed by over a quarter at 17 of 48 sites of Ni and 12 of 44 of Ir, against 4% of all others."], "caution": "Some of these results are doubtful; see the notes after them.", "structure": {"cell": {"a": 6.485, "c": 4.272}, "sites": [["Sc", "4g", 0.1707, 0.6707, 0], ["Zr", "2b", 0, 0, 0.5], ["Ni", "4h", 0.3727, 0.8727, 0.5]], "relaxed_in": "r²SCAN", "starting_structure": "a calculated one from the Alexandria database"}, "values": {"sites": {"Sc": {"Vzz_1e21_V_per_m2": 2.44, "asymmetry": 0.69, "Vzz_axis": "at right angles to c", "isotope": "45Sc", "quadrupole_coupling_size_MHz": 13.0, "highest_NQR_line_MHz": 2.64}, "Zr": {"Vzz_1e21_V_per_m2": 4.45, "asymmetry": 0.0, "isotope": "91Zr", "quadrupole_coupling_size_MHz": 18.9, "highest_NQR_line_MHz": 5.68}, "Ni": {"Vzz_1e21_V_per_m2": 7.16, "asymmetry": 0.38, "isotope": "61Ni", "quadrupole_coupling_size_MHz": 28.0, "highest_NQR_line_MHz": 14.4}}}, "ground_state": {"method": "r²SCAN", "program": "our DFT code", "energy_above_hull_meV_per_atom": 73, "magnetic_order": "none"}, "notes_on_the_results": {"notes": ["At Zr and Ni, a coarser mesh of k-points may change the gradient by up to a quarter, or by 0.04 × 10²¹ V/m² where it is small.", "The remaining notes are on the crystal's structure and ground state.", "The crystal's relaxation moved far from the starting structure."]}, "run_times": {"this_property": ["Our DFT code, r²SCAN single point with electric field gradients (10 atoms, 2,106 k-points): 21 s on 16 vCPUs (AMD EPYC).", "Our DFT code, r²SCAN single point with electric field gradients (10 atoms, 980 k-points): 44 s on 4 vCPUs (Intel Xeon).", "Together these used 8.5 vCPU-minutes."]}}